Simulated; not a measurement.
{"formula": "NaLi3ZnTeO6", "space_group": "C2", "property": "orbital make-up of the electronic states", "method": {"name": "r²SCAN, with Löwdin's projections of the states", "program": "our DFT code", "known_error": "In our tests on 61 crystals, our DFT code and VASP agreed within 0.05 eV on a centre and 1 point on a share nine times in ten, but another choice of orbitals often changes a share by 10 to 60% of itself, and typically moves a centre by 0.1 eV, or by 0.3 for an early metal's d and 0.7 for a metal's p."}, "notes": ["Our DFT code projects the states on free atoms' orbitals, made orthogonal by Löwdin's method, and our own script averages over energy, so counts and shares are approximate.", "A shell's centre is the mean energy of the middle 80% of its filled states, over all its element's atoms, and its marks are the means around their 10% and 90% points. Its count includes its share of the bonds, so a formally empty shell has one too.", "What a shell has below the lowest energy that is counted, as in the 2s bands of N, O and F, is left out, so its count can be short.", "In our tests against measurement (in arXiv:1505.05245 and arXiv:2007.11150), r²SCAN put the d states of Zn and Cd 1.6 to 3.2 eV too high.", "Energies are from the valence-band top, and states are counted down to −12 eV, or −17 for Zn 3d and Te 5s. A shell may have gaps between its marks, so its centre is a mean and needn't be a level. Weight in a distant band can pull a mark far out, and the centre too.", "The shares of the highest filled and the lowest empty state are means over any states that are degenerate with them. Those within 0.3 eV can differ, since a flatter band nearby can outweigh that state.", "These states are calculated without spin–orbit coupling, which would split Te 5p.", "The remaining notes are on the crystal's structure and ground state.", "The gap in r²SCAN is typically 20 to 30% too narrow, by our tests."], "caution": "Some of these results are doubtful; see the notes after them.", "values": {"filled_shells": {"Zn 3d": {"electrons_per_atom": 9.9, "centre_eV": -4.1, "lower_mark_eV": -5.1, "upper_mark_eV": -1.9}, "Te 5s": {"electrons_per_atom": 0.7, "centre_eV": -9.04, "lower_mark_eV": -9.2, "upper_mark_eV": -8.9}, "Te 5p": {"electrons_per_atom": 1.3, "centre_eV": -5.17, "lower_mark_eV": -5.6, "upper_mark_eV": -3.6}, "O 2p": {"electrons_per_atom": 5.2, "centre_eV": -2.3, "lower_mark_eV": -5.2, "upper_mark_eV": -0.5}}, "shares_within_0.3_eV_of_the_valence_band_top_percent": {"O 2p": 84, "Zn 3d": 14, "the rest": 2}, "shares_within_0.3_eV_of_the_conduction_band_bottom_percent": {"O 2p": 31, "Te 5s": 17, "the rest": 52}, "shares_of_the_highest_filled_state_percent": {"O 2p": 82, "Zn 3d": 16, "the rest": 2}, "shares_of_the_lowest_empty_state_percent": {"O 2p": 27, "Te 5s": 16, "the rest": 57}}, "structure": {"cell": {"a": 5.232, "b": 9.129, "c": 5.312, "beta": 109.96}, "sites": [["Na", "2a", 0, 0, 0], ["Li", "2a", 0, 0.3331, 0], ["Li", "2a", 0, 0.6809, 0], ["Li", "2b", 0, 0.8485, 0.5], ["Zn", "2b", 0, 0.5194, 0.5], ["Te", "2b", 0, 0.1861, 0.5], ["O", "4c", 0.2193, 0.3359, 0.731], ["O", "4c", 0.231, 0.1879, 0.2826], ["O", "4c", 0.2397, 0.037, 0.7182]], "relaxed_in": "r²SCAN", "starting_structure": "a calculated one from the Open Quantum Materials Database"}, "ground_state": {"method": "r²SCAN", "program": "our DFT code", "energy_above_hull_meV_per_atom": 6, "magnetic_order": "none"}, "notes_on_the_results": {"notes": ["The rest of the states lies in shells that aren't named, such as most elements' outer s, or in no orbital, as between the atoms. At the conduction-band bottom it is so large that the named shells are a poor description. Most metals' empty p shells aren't projected on, so their neighbours' counts and shares take in part of that weight."]}, "run_times": {"this_property": ["Our DFT code, r²SCAN single point with density of states (12 atoms, 180 k-points, 1,859-point k-mesh for the density of states): 41 s on 16 vCPUs (Intel Xeon)."]}}